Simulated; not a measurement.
{"formula": "CaZrO3", "space_group": "I4/mcm", "property": "Bader charges", "method": {"name": "r²SCAN, with Bader's analysis of the density", "program": "our DFT code", "known_error": "In our tests on over 100 crystals, our DFT code's and VASP's mean charges of an element differed by 0.01 e in the median, and by about 0.3 e at most, in perchlorates, where our DFT code's match a calculation with all the electrons."}, "notes": ["A Bader charge is not an oxidation state: in a salt it's usually smaller, and in an alloy it also counts how the atoms share the space.", "Our own script averages the atoms' charges, and gives any maximum of the density on a bond between two like atoms of a non-metal or metalloid to those atoms.", "The remaining notes are on the crystal's structure and ground state.", "The gap in r²SCAN is typically 20 to 30% too narrow, by our tests."], "structure": {"cell": {"a": 5.657, "c": 8.238}, "sites": [["Ca", "4b", 0, 0.5, 0.25], ["Zr", "4c", 0, 0, 0], ["O", "4a", 0, 0, 0.25], ["O", "8h", 0.1736, 0.6736, 0]], "relaxed_in": "r²SCAN", "starting_structure": "a guess, made by putting other elements into a known structure and scaling its cell"}, "values": {"mean_charges_e": {"Ca": 1.63, "Zr": 2.65, "O": -1.43}, "mean_basin_volumes_Å3": {"Ca": 12.8, "Zr": 9.7, "O": 14.5}}, "ground_state": {"method": "r²SCAN", "program": "our DFT code", "energy_above_hull_meV_per_atom": 73, "magnetic_order": "none"}, "notes_on_the_results": {"notes": ["The remaining notes are on the crystal's structure and ground state.", "The crystal lies 73 meV per atom above another structure of this formula, a measured one (COD 1532747) in space group Pnma."]}, "run_times": {"this_property": ["Our DFT code, r²SCAN single point with Bader charges (10 atoms, 7×7×7 k-mesh): 11 s on 4 vCPUs (AMD EPYC)."]}}